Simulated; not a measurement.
{"formula": "FeCoAlSi", "space_group": "Pmmm", "property": "band gap", "method": {"name": "HSE06, without phonons or spin–orbit coupling", "program": "dft", "known_error": "In our tests HSE06 closed several narrow gaps, of up to 0.3 eV, and an optical one of 0.75 eV. A zero can also be false where the real crystal has a lower symmetry."}, "notes": ["The remaining notes are on the crystal's structure and ground state.", "r²SCAN puts the magnetic metals Cr, Fe and Co too low in energy beside many of their compounds, so one that has been made can seem unstable, most of all where that element is among its competing phases."], "caution": "The crystal's structure or ground state is in some doubt; see the notes after the results.", "structure": {"cell": {"a": 2.809, "b": 3.881, "c": 3.913}, "sites": [["Fe", "1a", 0, 0, 0], ["Co", "1g", 0, 0.5, 0.5], ["Al", "1d", 0.5, 0, 0.5], ["Si", "1f", 0.5, 0.5, 0]], "relaxed_in": "r²SCAN", "starting_structure": "a calculated one from the Alexandria database"}, "values": {"band_gap_eV": 0.0, "sizes_of_the_largest_moments_within_atomic_spheres_μB": {"Co": 1.02, "Fe": 0.8}}, "ground_state": {"method": "r²SCAN", "program": "dft", "energy_above_hull_meV_per_atom": 22, "band_gap_eV": 0.0, "magnetic_order": "ferromagnetic", "kind_of_order_is_decided_in_this_method": false}, "notes_on_the_results": {"notes": ["Neither spin has a gap at the Fermi level in HSE06.", "The remaining notes are on the crystal's structure and ground state.", "The magnetic order is undecided, since the lowest states are too close to rank with confidence. DFT often gives a metal weak moments that the real one lacks, so this one's may not be real."]}, "run_times": {"this_property": ["HSE06 single point with band energies (4 atoms, 432 k-points, bands at 4 k-points, spin-polarised): 23 s on 16 vCPUs (AMD EPYC).", "HSE06 single point (4 atoms, 432 k-points, spin-polarised): 16 s on 16 vCPUs (AMD EPYC).", "Together these used 10 vCPU-minutes."]}}